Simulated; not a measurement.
{"property": "capture of carriers at a defect's level", "host": "rock-salt MgO", "formula": "MgO", "space_group": "Fm-3m", "defect": "Cr on a site of Mg", "symbol": "Cr_Mg", "level": "(+2/+1)", "series": ["Capture at the levels of Cr_Mg in rock-salt MgO", "Capture at the (+2/+1) level of Cr_Mg in rock-salt MgO, alone and with a neighbouring defect", "Capture at the (+2/+1) level of defects on a site of Mg in rock-salt MgO", "Capture at the (+2/+1) level of Cr on a cation's site, in several hosts"], "method": "Every value is calculated by DFT, and not measured, in our plane-wave PAW DFT code. Each is under its method's name: the screened hybrid HSE06; DD-r²SCAN, which is r²SCAN with a share of 1/ε∞ = 0.333 of unscreened exact exchange; the middle-range hybrid HISS; or plain r²SCAN, whose gap is too narrow. The cell has 160 sites, on r²SCAN's lattice, with one mean-value k-point and smooth cutoffs centred on 510 eV (HSE06 and HISS) and 540 eV (DD-r²SCAN and r²SCAN). Each charge's start came from a search of many sites, shapes and spins in r²SCAN and HSE06. HSE06 relaxed those starts. To find two states that a downhill path joins, one charge's structure is then given the other charge and relaxed. Each method relaxed both states at those spins, and followed each along the line through the minima, with closed shells kept unpolarised. Lower electronic states were searched for at both minima's structures, and not at the other points. The points take a looser SCF tolerance than the default, which moved a test's energy by under 0.2 meV. Where the carrier leaves its orbital on the defect, the difference of the two curves is extended as a straight line. Levels have Kumagai and Oba's correction (Phys. Rev. B 89, 195205), and count from that method's own band edges. The ions beyond the cell are added, as a second vibration that a point charge displaces, to the relaxation energies, Huang–Rhys factors, light, barriers and cross-sections. Cross-sections follow Alkauskas, Yan and Van de Walle (Phys. Rev. B 90, 075202), on each method's anharmonic curves. All take HSE06's electron–phonon coupling with the bands within 26 meV of the edge, uncorrected for the cell's charge, and a point charge's Sommerfeld factor at HSE06's harmonic mean mass. That analysis is by our own code. There is no spin–orbit coupling, dispersion term, vibrational entropy or narrowing of the gap by vibrations.", "lab_check": {"result": "This kind missed most of the marks that were set before it was compared with measurements. Only its levels passed. The figures are HSE06's, mostly for Si, Ge and GaN, and no gate oxide or silicon nitride was checked.", "levels": "Passed in HSE06 and DD-r²SCAN, and missed in the other two. 55 of 57 were found, and missed by 0.13 eV on average (10% of the gap), and by up to 0.67. DD-r²SCAN's missed by 0.13, HISS's by 0.18 and r²SCAN's by 0.28. Differences within a host missed by 0.14 eV, which is 90% of their mean size, though those over 0.2 eV had the right sign in 93% of pairs. The only three in oxides (Ga₂O₃ and ZnO) were all about 0.4 eV too shallow (34 to 71% of their depth). HSE06's gaps of GaN and AlN are 8% too narrow, and the other hybrids' 5 to 16% too wide. Oxides' gaps may be further off.", "relaxation_energies": "Missed. 20 were too large by 0.17 eV on average (53% of the measured mean), as an offset and not a factor, and the other hybrids' were larger still. In GaN about 0.07 eV of that comes from how the measured ones are defined. Changes within a host were good to 28%, and those over 0.1 eV had the right sign in 96% of pairs. Ten phonon energies were 37% too low, largely as they leave out the ions beyond the cell.", "light": "Missed. All 16 energies were too low, by 0.45 eV on average (17%; DD-r²SCAN's missed by 12% and HISS's by 11%) and by up to 1.3 in ZnO, though changes over 0.2 eV within a host all had the right sign. Ten widths in GaN were within 11% on average, but their order was unreliable.", "cross_sections": "Missed badly. 30 of 44 got a value. The 16 that release under three times their relaxation energy were off by a median factor of 10, and by up to 10⁵. The other 14 were off by a median factor of about 6,000, and by up to 10¹⁰ or more, nearly all too low, as were all 7 at attractive centres.", "barriers": "Missed. The cross-sections' own had a value for only 11, which missed by 0.02 eV on average, or as much as their size. Of the 16 classical barriers on the curves, 8 were under 0.1 eV, and the rest were 0.12 to 2.3 eV. So a high barrier or a small cross-section here doesn't show that the real capture is slow."}, "known_error": "A random sample, of 69 levels of 25 defects, was repeated in HSE06 in a cell about twice as large, at one k-point. In gaps over 2 eV the levels moved by 0.3% of the gap on average, the relaxation energies by 1.5% of their mean and the barriers by 5% of theirs. In narrower gaps those were 1.3%, 7% and 27%, the last mostly in a few cases. Cross-sections typically moved under twofold, but at worst by over 10⁵ (in Ge). By the later, fuller set of those repeats, about one in nine distances between the minima, and one in seven Huang–Rhys factors, moved by 10% or more. Searching 26 crossings in all coordinates changed their barriers by about 20% of their mean, and lowered 5 by over 0.1 eV. In a small cell, VASP's HSE06 repeated 172 sums of the two relaxation energies to 0.3% of their mean in the wider gaps, and to 0.5% in the narrower. In one more it ended in another electronic state, and was 55% higher. A barrier that rests on an extended curve is rough. Searching 47 defects again, with three times the random moves, found a state that was over 0.1 eV lower at 5 of their 154 stable charges (3%), all in oxides.", "definitions": "Q is the mass-weighted distance along the straight line from the higher charge's minimum (x = 0) to the lower's (x = 1). A charge's relaxation energy is its energy at the other's structure above its own minimum. Its phonon energy is from the cell's curvature along Q about that minimum, and its Huang–Rhys factor counts the phonons in its relaxation. A barrier on the curves is the least classical energy at which the two states meet, with the carrier at its band's edge. Tunnelling or a crossing off the line can make a real activation energy far lower, and a repulsive centre's field adds to it. Marcus's is (released − λ)²/4λ, for the mean relaxation energy λ, where the two are within twofold. A capture is inverted if it releases more than the final charge's relaxation energy. Light's energies are vertical ones, between the level and that band's edge. They're given where they lie in the gap and both charges keep the carrier on the defect, and don't show that it glows. A width is at half height, for a Gaussian. It takes one vibration along the line for all those in the cell, and so is narrower than they would give wherever soft and stiff ones both take part. A cross-section is for direct capture by many phonons alone, into one final structure, and is the coefficient over √(3kT/m), with the density-of-states mass. It leaves out capture through excited or hydrogen-like states, other vibrations, Auger capture and light, so a real one can be far larger. The carrier is taken to be in its band, though many oxides trap holes by themselves. A host's atom between the sites, with an empty site beside it, has sometimes just swung aside by about 1 Å, with its bonds whole. A small v is a vacancy.", "notes_with_values_in_HSE06_unless_they_name_another_method": ["Some of these results are doubtful; see the notes after them."], "band_gap_eV": {"HSE06": 6.54, "DD-r²SCAN": 8.62, "HISS": 7.81, "r²SCAN": 5.69}, "level_above_valence_band_eV": {"HSE06": 0.58, "DD-r²SCAN": 1.06, "HISS": 0.76, "r²SCAN": 0.18}, "distance_between_the_minima_u½Å": {"HSE06": 1.12, "DD-r²SCAN": 1.17, "HISS": 1.16, "r²SCAN": 1.04}, "longest_move_of_an_atom_Å": {"HSE06": 0.11, "DD-r²SCAN": 0.11, "HISS": 0.11, "r²SCAN": 0.1}, "part_of_each_relaxation_energy_from_ions_beyond_the_cell_eV": 0.42, "states": [{"charge": 2, "net_spin_μB": 2, "structure_in_HSE06": "One Cr lies on a 6-fold site of Mg, with 6 O at 1.92 to 1.99 Å.", "relaxation_is_a_rough_one_from_an_extended_curve_in": "r²SCAN", "relaxation_energy_eV": {"HSE06": 1.15, "DD-r²SCAN": 1.27, "HISS": 1.27, "r²SCAN": 1.05}, "phonon_energy_meV": {"HSE06": 74, "DD-r²SCAN": 75, "HISS": 76, "r²SCAN": 71}, "Huang_Rhys_factor": {"HSE06": 15.0, "DD-r²SCAN": 16.0, "HISS": 16.0, "r²SCAN": 14.0}}, {"charge": 1, "net_spin_μB": 3, "structure_in_HSE06": "One Cr lies on a 6-fold site of Mg, with 6 O at 2.02 Å.", "relaxation_energy_eV": {"HSE06": 1.23, "DD-r²SCAN": 1.33, "HISS": 1.33, "r²SCAN": 1.11}, "phonon_energy_meV": {"HSE06": 72, "DD-r²SCAN": 73, "HISS": 74, "r²SCAN": 72}, "Huang_Rhys_factor": {"HSE06": 16.0, "DD-r²SCAN": 17.0, "HISS": 17.0, "r²SCAN": 14.0}}], "electron_capture": {"reaction": "Cr_Mg(+2) + e⁻ → Cr_Mg(+1)", "centre": "attractive", "energy_released_eV": {"HSE06": 5.96, "DD-r²SCAN": 7.56, "HISS": 7.05, "r²SCAN": 5.51}, "barrier_on_the_curves_eV": {"HSE06": "over 2.5", "DD-r²SCAN": "over 2.5", "HISS": "over 2.5", "r²SCAN": "over 2.5"}, "Marcus's_barrier_eV": {"HSE06": "over 2.5", "DD-r²SCAN": "over 2.5", "HISS": "over 2.5", "r²SCAN": "over 2.5"}, "emitted_light_eV": {"HSE06": 4.74, "DD-r²SCAN": 6.23, "HISS": 5.72, "r²SCAN": 4.4}, "its_width_at_0_K_eV": {"HSE06": 0.74, "DD-r²SCAN": 0.77, "HISS": 0.78, "r²SCAN": 0.71}, "doubts_on_the_cross_section": "In HSE06 the capture releases over three times its relaxation energy, where one vibration gives far too little, and other routes usually take over. The coupling along the line is very weak, as it is where symmetry forbids it, so other vibrations, or a band just past the edge, may carry the capture. The coupling is that of one of several orbitals of nearly the same energy, so the carrier's own may differ. An attractive centre often captures much faster through its hydrogen-like states.", "direct_multiphonon_cross_section_at_300_K_cm²": {"HSE06": "under 1e-24", "DD-r²SCAN": "under 1e-24", "HISS": "under 1e-24", "r²SCAN": "under 1e-24"}, "in_HSE06": {"coupling_eV_per_u½Å": 0.0, "coupling_taken_at": "Cr_Mg(+1)", "Sommerfeld_factor_at_300_K": 20.0}}, "hole_capture": {"reaction": "Cr_Mg(+1) + h⁺ → Cr_Mg(+2)", "centre": "repulsive", "energy_released_eV": {"HSE06": 0.58, "DD-r²SCAN": 1.06, "HISS": 0.76, "r²SCAN": 0.18}, "barrier_rests_on_an_extended_curve_in": "DD-r²SCAN, HISS and r²SCAN", "barrier_on_the_curves_eV": {"HSE06": 0.08, "DD-r²SCAN": 0.01, "HISS": 0.06}, "Marcus's_barrier_eV": {"HSE06": 0.08, "DD-r²SCAN": 0.01, "HISS": 0.06, "r²SCAN": 0.19}, "absorbed_light_that_frees_the_carrier_eV": {"HSE06": 1.8, "DD-r²SCAN": 2.39, "HISS": 2.09, "r²SCAN": 1.29}, "doubts_on_the_cross_section": "The coupling along the line is very weak, as it is where symmetry forbids it, so other vibrations, or a band just past the edge, may carry the capture.", "direct_multiphonon_cross_section_at_300_K_cm²": {"HSE06": 2.6e-23, "DD-r²SCAN": 1.7e-22, "HISS": 4.3e-23, "r²SCAN": "under 1e-24"}, "its_range_among_the_hybrids_in_decades": 0.8, "in_HSE06": {"coupling_eV_per_u½Å": 0.0003, "coupling_taken_at": "Cr_Mg(+2)", "Sommerfeld_factor_at_300_K": 0.0013, "coefficient_at_300_K_cm³_per_s": 2e-16, "cross_section_cm²": {"150 K": 3e-24, "450 K": 7.9e-23}, "its_activation_energy_near_300_K_eV": 0.07}}, "agreement_between_methods": {"the_level_lies": {"in the gap's lower half": "HSE06, DD-r²SCAN, HISS and r²SCAN"}, "the_lower_barrier_on_the_curves_is": {"the hole's": "HSE06, DD-r²SCAN, HISS and r²SCAN"}, "the_electron's_capture_is": {"inverted": "HSE06, DD-r²SCAN, HISS and r²SCAN"}, "the_hole's_capture_is": {"not inverted": "HSE06, DD-r²SCAN, HISS and r²SCAN"}, "range_of_λ_among_the_hybrids_as_percent_of_its_mean": 9}, "atoms_in_HSE06": {"orbital_that_takes_the_carrier": "By Löwdin's projections at x = 0.5 and one k-point, which can make like atoms differ, it has 74% on Cr1 (mostly d), and 0% on the half of the atoms that is furthest from the defect.", "bonds_and_near_distances_that_change_most_Å_from_+2_to_+1": ["O4–Mg3 2.358 → 2.206", "Mg4–O3 2.358 → 2.207", "Mg2–O2 2.357 → 2.206", "O1–Mg1 2.357 → 2.206", "O2–Cr1 1.916 → 2.023", "O1–Cr1 1.916 → 2.022"], "columns": "atom | place at x = 0, in Å from the defect's middle | move to x = 1, in Å | moments at x = 0 and 1, in μB | Bader charges likewise", "nearest_atoms": ["Cr1 | 0.00 0.00 0.00 | 0.00 0.00 0.00 | 1.89 2.73 | 2.12 1.85", "O1 | 1.92 0.00 0.00 | 0.11 0.00 0.00 | 0.00 0.03 | -1.52 -1.62", "O2 | -1.92 0.00 0.00 | -0.11 0.00 0.00 | 0.00 0.03 | -1.52 -1.62", "O3 | 0.00 1.92 0.00 | 0.00 0.11 0.00 | 0.00 0.03 | -1.52 -1.62", "O4 | 0.00 -1.92 0.00 | 0.00 -0.11 0.00 | 0.00 0.03 | -1.52 -1.62", "O5 | 0.00 0.00 1.99 | 0.00 0.00 0.04 | 0.03 0.03 | -1.57 -1.62", "O6 | 0.00 0.00 -1.99 | 0.00 0.00 -0.04 | 0.03 0.03 | -1.57 -1.62", "Mg1 | 4.27 0.00 0.00 | -0.04 0.00 0.00 | 0.00 0.00 | 1.74 1.74", "Mg2 | -4.27 0.00 0.00 | 0.04 0.00 0.00 | 0.00 0.00 | 1.74 1.74", "Mg3 | 0.00 -4.28 0.00 | 0.00 0.04 0.00 | 0.00 0.00 | 1.74 1.74", "Mg4 | 0.00 4.28 0.00 | 0.00 -0.04 0.00 | 0.00 0.00 | 1.74 1.74"]}, "curves_in_HSE06": {"columns": "x | Q in u½Å | the cell's energy in eV above its own minimum, of Cr_Mg(+2) | of Cr_Mg(+1). Brackets mark a point that the curve leaves out, as one charge's electrons are changing their state there or before it, and a dash one that wasn't obtained.", "points": ["-1.65 | -1.85 | 2.622 | 6.326", "-1.24 | -1.39 | 1.418 | 4.380", "-0.84 | -0.93 | 0.615 | 2.852", "-0.42 | -0.47 | 0.150 | 1.665", "0.00 | 0.00 | 0.000 | 0.807", "0.25 | 0.28 | 0.050 | 0.449", "0.50 | 0.56 | 0.194 | 0.197", "0.75 | 0.84 | 0.420 | 0.049", "1.00 | 1.12 | 0.725 | 0.000", "1.42 | 1.59 | (1.176) | 0.137", "1.88 | 2.11 | – | 0.599", "2.35 | 2.63 | – | 1.405", "2.83 | 3.17 | – | 2.612"]}, "host_crystal": {"primitive_cell_Å": ["2.1019 -2.1019 0.0000", "-2.1019 0.0000 -2.1019", "2.1019 2.1019 0.0000"], "supercell_matrix": [[1, 4, 5], [-1, -2, 3], [3, -2, -1]], "nearest_image_Å": 12.6, "means_over_directions_in_r²SCAN": {"optical_permittivity": 3.01, "static_permittivity": 9.8, "mean_longitudinal_optical_phonon_meV": 89}, "masses_of_one_band_and_valley_in_HSE06": {"electron": {"density_of_states": 0.36, "harmonic_mean": 0.36}, "hole": {"density_of_states": 2.3, "harmonic_mean": 0.86}}}, "notes_on_the_results": {"notes_with_values_in_HSE06_unless_they_name_another_method": ["In DD-r²SCAN and HISS the carrier changes its orbital on the defect between the minima. The curves keep to one orbital, so barriers beyond that change are less sure."]}, "run_times": ["HSE06 relaxation and search for lower electronic states in our DFT code, 3 runs (160 atoms): 20 to 35 s each on one H100.", "HSE06 in our DFT code: both charges' relaxations, the points of both curves, and the searches for lower electronic states (160 atoms): 272 s on one H100.", "HSE06 relaxation of the perfect supercell, and band edges in the primitive cell, in our DFT code (160 atoms): 14 s on one H200.", "HSE06 electron–phonon couplings with the band edges in our DFT code (160 atoms): 176 s on one H100.", "DD-r²SCAN in our DFT code: both charges' relaxations, the points of both curves, and the searches for lower electronic states (160 atoms): 377 s on one H100.", "DD-r²SCAN relaxation of the perfect supercell, and band edges in the primitive cell, in our DFT code (160 atoms): 20 s on one H200.", "HISS in our DFT code: both charges' relaxations, the points of both curves, and the searches for lower electronic states (160 atoms): 408 s on one H100.", "HISS relaxation of the perfect supercell, and band edges in the primitive cell, in our DFT code (160 atoms): 35 s on one H200.", "r²SCAN in our DFT code: both charges' relaxations, the points of both curves, and the searches for lower electronic states (160 atoms): 1,184 s on 32 vCPUs (AMD EPYC 9755).", "r²SCAN relaxation of the perfect supercell, and band edges in the primitive cell, in our DFT code (160 atoms): 13 s on 32 vCPUs (AMD EPYC)."]}